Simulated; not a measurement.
{"formula": "TaCo3B2", "space_group": "P6/mmm", "property": "electric field gradients and quadrupole couplings", "method": {"name": "r²SCAN", "program": "dft", "known_error": "In our tests on 74 crystals, 83 quadrupole couplings of various elements lay typically 10% from the measured ones, and within 25% four times in five, though small ones can be far off."}, "notes": ["The gradients are for atoms at rest. Vzz is the tensor's principal value of largest size. A coupling is the size of eQVzz/h, for the isotope's tabulated quadrupole moment Q (Stone, IAEA, INDC(NDS)-0833, 2021).", "Spin–orbit coupling is left out, which can move the gradients at and beside Ta. In our tests it moved some heavy elements' by next to nothing, and Bi's in Bi₂Se₃ by over half.", "The remaining notes are on the crystal's structure and ground state.", "r²SCAN puts the magnetic metals Cr, Fe and Co too low in energy beside many of their compounds, so one that has been made can seem unstable, most of all where that element is among its competing phases."], "caution": "Some of these results are doubtful; see the notes after them.", "values": {"sites": {"Ta": {"Vzz_1e21_V_per_m2": -19.1, "asymmetry": 0.0, "isotope": "181Ta", "quadrupole_coupling_size_MHz": 1464, "highest_NQR_line_MHz": 314}, "Co": {"Vzz_1e21_V_per_m2": -0.26, "asymmetry": 0.77, "isotope": "59Co", "quadrupole_coupling_size_MHz": 2.68, "highest_NQR_line_MHz": 0.539}, "B": {"Vzz_1e21_V_per_m2": -0.8, "asymmetry": 0.0, "Vzz_axis": "along c", "isotope": "11B", "quadrupole_coupling_size_MHz": 0.785, "highest_NQR_line_MHz": 0.393}}}, "structure": {"cell": {"a": 4.765, "c": 2.946}, "sites": [["Ta", "1a", 0, 0, 0], ["Co", "3g", 0.5, 0, 0.5], ["B", "2c", "1/3", "2/3", 0]], "relaxed_in": "r²SCAN", "starting_structure": "a calculated one from the Alexandria database"}, "ground_state": {"method": "r²SCAN", "program": "dft", "energy_above_hull_meV_per_atom": 93, "magnetic_order": "none"}, "notes_on_the_results": {"notes": ["By Löwdin's projections, B's p orbital along the axis of Vzz holds 0.98 electrons, and the two across it 0.91 each on average. These counts move charge from anions to cations, so they compare only between sites with like neighbours, and to about 0.03 electron. In our tests an imbalance of under 0.2 electron followed the gradient poorly.", "At Ta and Co, a coarser mesh of k-points may change the gradient by up to a quarter, or by 0.04 × 10²¹ V/m² where it is small."]}, "run_times": {"this_property": ["r²SCAN single point with electric field gradients, 2 runs (6 atoms): 20 s (8,092 k-points) and 31 s (4,312 k-points) on 4 vCPUs (Intel Xeon).", "r²SCAN single point (6 atoms, 2,057 k-points): 8 s on 4 vCPUs (Intel Xeon).", "Together these used 3.9 vCPU-minutes."]}}